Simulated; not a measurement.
{"formula": "MoNi2Rh", "space_group": "Pmmn", "property": "relaxed structure and formation energy", "method": {"name": "r²SCAN", "program": "dft", "known_error": "On alloys and other crystals with few anions or none in our tests, it missed measured formation enthalpies by 0.05 eV per atom and volumes by 1.5% on average. Its competing phases and elements may have used any of our builds. Put on one zero, their energies agreed within 0.13 meV per atom in nine of ten, but about one magnetic run in fifty ended in another state."}, "notes": ["A learned potential took the relaxation's first steps, and DFT finished it. No distortion of lower symmetry was looked for, except any that an order of spins or orbitals brings, so the crystal may be unstable against one.", "The hull is built from a list of measured and predicted phases of these elements, in the same method. Most of those were relaxed by a learned potential and then loosely by DFT, which in a few left the potential's cell as it was.", "In our tests the cohesive energies of 22 transition metals missed by 0.4 eV per atom on average, and a compound carries its elements' errors in proportion.", "The states at the Fermi level are averaged over about 0.1 eV.", "The formation energy is relative to bcc Mo, ferromagnetic fcc Ni and fcc Rh."], "structure": {"origin_choice": 2, "cell": {"a": 4.245, "b": 5.167, "c": 4.533}, "sites": [["Mo", "2a", 0.25, 0.25, 0.1644], ["Ni", "4e", 0.25, 0.0001, 0.6542], ["Rh", "2b", 0.25, 0.75, 0.1653]], "relaxed_in": "r²SCAN", "before_relaxation": {"source": "a calculated one from the Alexandria database", "space_group": "Pmmn", "origin_choice": 2, "cell": {"a": 4.292, "b": 5.216, "c": 4.593}, "sites": [["Mo", "2a", 0.25, 0.25, 0.1658], ["Ni", "4e", 0.25, 0, 0.6557], ["Rh", "2b", 0.25, 0.75, 0.1666]]}}, "values": {"formation_energy_eV_per_atom": -0.103, "energy_above_hull_meV_per_atom": 30, "cohesive_energy_eV_per_atom": 5.2, "band_gap_eV": 0.0, "states_at_fermi_level_per_eV_per_atom": 0.91, "unenhanced_sommerfeld_coefficient_mJ_per_K2_per_mol_of_atoms": 2.13, "density_g_per_cm3": 10.56, "volume_Å3_per_atom": 12.43, "magnetic_order": "none", "dimensions_of_bonding": 3, "is_polar": false, "nearest_neighbours_Å": {"Ni–Ni": 2.54, "Mo–Ni": 2.57, "Ni–Rh": 2.57}, "neighbours": {"Mo": "8 Ni (2 at 2.57, 4 at 2.62 and 2 at 2.65 Å) and 4 Rh (2 at 2.58 and 2 at 2.60 Å) [anticuboctahedron]", "Ni": "4 Ni (2 at 2.54 and 2 at 2.58 Å), 4 Rh (1 at 2.57, 2 at 2.62 and 1 at 2.65 Å) and 4 Mo (1 at 2.57, 2 at 2.62 and 1 at 2.65 Å) [anticuboctahedron]", "Rh": "8 Ni (2 at 2.57, 4 at 2.62 and 2 at 2.65 Å) and 4 Mo (2 at 2.58 and 2 at 2.60 Å) [anticuboctahedron]"}, "shortest_distances_of_other_pairs_Å": {"Mo–Mo": 3.66, "Rh–Rh": 3.66}, "lowest_mixture_of_other_formulas": [{"formula": "MoNi3", "space_group": "Pmmn", "share_of_atoms": 0.5, "formation_energy_eV_per_atom": -0.054, "structure_is_from": "the Materials Project"}, {"formula": "MoNiRh2", "space_group": "Pmmn", "share_of_atoms": 0.5, "formation_energy_eV_per_atom": -0.209, "structure_is_from": "Alexandria"}], "energy_above_that_mixture_meV_per_atom": 29}, "notes_on_the_results": {"notes": ["The crystal lies 30 meV per atom above another structure of this formula, one built by analogy with a form of MoNi₂Ir, in space group Pnma. That structure has a formation energy of −0.133 eV per atom and 12.4 Å³ per atom, and is listed with 16 atoms in its primitive cell. On its own mesh of k-points, that structure's gap is zero in r²SCAN.", "No lower state came from starting with parallel or opposed spins."]}, "run_times": {"relaxation_and_ground_state": ["The learned potential PET-OMat, first guess at the structure, which DFT may not use (8 atoms): 9 s on 4 vCPUs (Intel Xeon).", "r²SCAN single point, 17 runs (8 atoms): from 11 s (300 k-points, light settings) to 61 s (300 k-points, spin-polarised, light settings) on 4 vCPUs, summing to 8.4 min.", "r²SCAN single point, 2 runs (16 atoms, 168 k-points, spin-polarised, light settings): 14 to 19 s each on 16 vCPUs (Intel Xeon).", "r²SCAN relaxation (8 atoms, 360 k-points, 6 steps): 8 s on 16 vCPUs (Intel Xeon).", "r²SCAN single point with band energies (8 atoms, 480 k-points, bands at 360 k-points): 11 s on 16 vCPUs (Intel Xeon).", "Together these used 48 vCPU-minutes."]}}